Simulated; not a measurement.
{"formula": "K2InVI6", "space_group": "R3", "property": "magnetic ground state among collinear orders", "method": {"name": "r²SCAN+U+rVV10 (U = 1 eV on V)", "program": "dft", "known_error": "On oxides and halides with a U in our tests, it told rightly whether a magnet has a net moment or is an antiferromagnet in 158 of 184, missed measured ordered moments by 0.3 μB on average, and gave an order to 10 of 11 that really have none. Its competing phases and elements may have used any of our builds. Put on one zero, their energies agreed within 0.13 meV per atom in nine of ten, but about one magnetic run in fifty ended in another state."}, "notes": ["The moments are spins alone, and a site's is that within a sphere whose radius is about 0.4 of its atom's shortest bond.", "A label such as I1 counts that element's sites, in the structure's order.", "The values with spin–orbit coupling rest on a further run, with no atom moved and the spins started along c. All the others leave it out.", "In our tests on five chlorides and bromides, the gap in r²SCAN with a U was up to 1.5 eV too narrow."], "caution": "Some of these results are doubtful; see the notes after them.", "structure": {"cell": {"a": 8.251, "c": 19.763}, "sites": [["K", "3a", 0, 0, 0], ["K", "3a", 0, 0, 0.4952], ["In", "3a", 0, 0, 0.224], ["V", "3a", 0, 0, 0.722], ["I", "9b", 0.0128, 0.4201, 0.469], ["I", "9b", 0.0865, 0.7344, 0.3054]], "relaxed_in": "r²SCAN+U+rVV10 (U = 1 eV on V)", "starting_structure": "a calculated one from the Alexandria database"}, "values": {"magnetic_order": "antiferromagnetic", "kind_of_order_is_decided_in_this_method": true, "net_moment_μB_per_formula_unit": 0.0, "site_moments_μB": {"In": [0.27, -0.27], "V": [2.7, -2.7], "I1": [0.04, -0.04], "I2": [0.05, -0.05]}, "with_spin_orbit": {"sizes_of_spin_moments_μB": {"In": 0.26, "V": 2.7}}, "without_it_on_the_same_k_points": {"sizes_of_spin_moments_μB": {"In": 0.27, "V": 2.7}}, "list_of_orders": [{"order": "the ground state's order (spins opposed in 1/3 of the V–V pairs at 8.12 Å)", "energy_meV_per_magnetic_atom": -4.4}, {"order": "spins opposed in all of the V–V pairs at 8.12 Å", "energy_meV_per_magnetic_atom": -4.3}, {"order": "spins opposed in 5/6 of the V–V pairs at 8.12 Å", "energy_meV_per_magnetic_atom": -2.5}, {"order": "spins opposed in half of the V–V pairs at 8.12 Å", "energy_meV_per_magnetic_atom": -2.3}, {"order": "parallel spins", "energy_meV_per_magnetic_atom": 0}]}, "ground_state": {"method": "r²SCAN+U+rVV10", "program": "dft", "energy_above_hull_meV_per_atom": 111}, "notes_on_the_results": {"notes": ["By their coarse meshes of k-points, the list's energies can be several meV off.", "The crystal's relaxation moved far from the starting structure.", "Spins are opposed in 1/3 of the V–V pairs at 8.13 Å and in 2/3 at 8.25 Å. The spins form alternating (101) layers, 6.7 Å apart. With its spins parallel, the net moment is 2.02 μB per formula unit, which counts the spin outside the spheres too.", "This is the lowest state found from seven collinear starts. The list's distances and energies, per V, are from rougher runs with fewer k-points, on the structure relaxed from parallel spins. With the two compared states relaxed and with the full k-points, this state lies 18.1 meV per V below parallel spins. The list leaves out further states, from −0.4 up.", "In its magnetic order, a distortion strains the crystal by up to 0.5% and shifts atoms by up to 0.08 Å, which is averaged out in the structure that is given. Before that averaging, V has 6 I at 2.86 to 2.90 Å.", "The electrons with a U may settle in several states, and this is the lowest that a search found in this cell. A run that starts from free atoms' orbitals, with high parallel spins, ends instead in a metal. That lies 8 meV per atom above the lowest state that a search of the orbitals finds, with both on a starting guess that a learned potential had relaxed and DFT hadn't.", "The ground state's band edges weren't searched for again with spin–orbit coupling, so its gap with that may be too wide."]}}